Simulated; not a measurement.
{"formula": "Mo5B2P", "space_group": "I4/mcm", "property": "surface energy and work function", "of": {"face": "(1 1 0)", "terminations": ["half a plane of Mo, with Mo2P2 at 0.71 Å beneath it as cut", "half a plane of Mo, with B at 0.41 Å beneath it as cut"]}, "method": {"name": "r²SCAN on a slab", "program": "dft", "known_error": "In our r²SCAN tests, work functions were 0.2 eV too low on average and up to 0.7 (37 faces of 16 crystals), and five elements' mean surface energies within 21% of measurement; compounds' are untested."}, "notes": ["The surface stress is rough: in our test on one face of a metal, it went from 0.8 to 1.9 N/m with the mesh and the thickness.", "The cut leaves half of one plane on each side, and a face that ends in a whole plane can have very different values.", "The cut breaks 38.4 Mo–Mo (2.71 to 3.15 Å), 19.2 Mo–B (2.32 to 2.39 Å) and 12.8 Mo–P (2.54 Å) bonds per nm², for the two new faces together.", "The slab's two sides differ, so its energy and stress are their means, and any pair of numbers is in the order of the terminations.", "The slab is bare and stoichiometric. A learned potential (PET-OMat) chose its cut and starting positions, from which r²SCAN relaxed it, with its middle held. A reconstruction may have been missed, and no other thickness was tried."], "structure": {"cell": {"a": 5.972, "c": 11.091}, "sites": [["Mo", "4c", 0, 0, 0], ["Mo", "16l", 0.1664, 0.6664, 0.14], ["B", "8h", 0.3818, 0.8818, 0], ["P", "4a", 0, 0, 0.25]], "relaxed_in": "r²SCAN", "starting_structure": "a calculated one from the Materials Cloud three-dimensional crystals database, as copied in the data set Massive Atomic Diversity", "slab": {"atoms": 96, "thickness_A": 12.7, "surface_cell": {"a": 6.97, "b": 13.83, "gamma": 103.6}}}, "values": {"mean_surface_energy_J_per_m2": 2.86, "work_function_eV": [4.15, 4.25], "mean_tensile_surface_stress_averaged_over_directions_N_per_m": 3.4, "outer_atoms_move_out_from_slab_middle_A": [{"Mo": -0.33}, {"Mo": -0.38}]}, "ground_state": {"method": "r²SCAN", "program": "dft", "energy_above_hull_meV_per_atom": 0, "magnetic_order": "none"}, "notes_on_the_results": {"notes": ["Another cut of this face gives 2.84 J/m², as the mean of its two sides."]}, "run_times": {"this_property": ["The learned potential PET-OMat, first guess at the structure, which DFT may not use (16 atoms): 7 s on 4 vCPUs (AMD EPYC).", "The learned potential PET-OMat, screening and relaxations of candidate slabs, 3 runs (at most 112 atoms): from 75 s (1 face) to 1.7 min (13 faces) on 16 vCPUs, summing to 4.2 min.", "r²SCAN relaxation in a fixed cell, 7 runs (cell with vacuum): from 24 s (32 atoms, 49 k-points, 5 steps) to 4.2 min (96 atoms, 18 k-points, 7 steps) on 16 vCPUs (AMD EPYC), summing to 12 min.", "r²SCAN single point, 14 runs: from 16 s (16 atoms, 1,024 k-points) to 3.4 min (96 atoms, 32 k-points, cell with vacuum) on 16 vCPUs (AMD EPYC), summing to 16 min.", "Together these used 8.6 vCPU-hours.", "These runs were for 7 cuts of its faces together."]}}